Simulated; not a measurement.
{"formula": "NaAg2CeCl8", "space_group": "P2/m", "property": "effective masses", "method": {"name": "r²SCAN+rVV10 without spin–orbit coupling or phonons, as the bare bands' conductivity masses, averaged over each edge's carriers at 300 K", "program": "The DFT code and BoltzTraP2 26.3.1"}, "notes": ["A carrier's mass is the harmonic mean over directions.", "The distance to the next band is the least at one k-point, among the states within 0.1 eV of the edge.", "The moments are held in their order, which a real crystal may have lost at 300 K. Another order, even of nearly the same energy, can halve or double a heavy mass.", "Values are capped at 50 mₑ. A heavier mass is only rough, and the interpolation's noise can make it far too light.", "The remaining notes are on the crystal's structure and ground state.", "r²SCAN+rVV10 can choose the wrong magnetic order, or give one to a crystal that really has none."], "caution": "Some of these results are doubtful; see the notes after them.", "values": {"electron_mass_mₑ": 6.5, "electron_masses_by_direction_mₑ": {"along b": 2.6, "at 18° from [101]": 12, "at 14° from [10−1]": "over 50"}, "electron_density_of_states_mass_mₑ": 7.6, "effective_density_of_conduction_states_at_300_K_per_cm3": 5.3e+20, "distance_to_the_next_conduction_band_of_its_spin_eV": 0.35, "hole_mass_mₑ": 4.2, "hole_masses_by_direction_mₑ": {"along b": 1.5, "at 2° from [101]": "over 50", "at 6° from [10−1]": "over 50"}, "hole_density_of_states_mass_mₑ": 6.5, "effective_density_of_valence_states_at_300_K_per_cm3": 4.2e+20, "distance_to_the_next_valence_band_of_its_spin_eV": 0.13}, "structure": {"cell": {"a": 6.083, "b": 7.798, "c": 6.531, "beta": 94.06}, "sites": [["Na", "1a", 0, 0, 0], ["Ag", "2l", 0.5, 0.2361, 0.5], ["Ce", "1b", 0, 0.5, 0], ["Cl", "2m", 0.2537, 0, 0.3579], ["Cl", "2n", 0.271, 0.5, 0.3502], ["Cl", "4o", 0.2399, 0.2621, 0.8477]], "relaxed_in": "r²SCAN+rVV10", "starting_structure": "a calculated one from the Alexandria database"}, "ground_state": {"method": "r²SCAN+rVV10", "program": "dft", "energy_above_hull_meV_per_atom": 42, "magnetic_order": "antiferromagnetic", "kind_of_order_is_decided_in_this_method": false}, "notes_on_the_results": {"notes": ["Electrons: 2.64 mₑ along b, 12.2 at 18° from [101] and 770 at 14° from [10−1], with a harmonic mean of 6.48. Their density-of-states mass, with all bands and valleys, is 7.62 mₑ. At the edge's own wavevector, the next band of its spin lies 0.45 eV higher. Among the states within 0.1 eV of the edge, that vertical distance falls to about 0.35 eV.", "Holes: 1.46 mₑ along b, 57 at 2° from [101] and 230 at 6° from [10−1], with a harmonic mean of 4.25. Their density-of-states mass, with all bands and valleys, is 6.50 mₑ. At the edge's own wavevector, the next band of its spin lies 0.16 eV lower. Among the states within 0.1 eV of the edge, that vertical distance falls to about 0.13 eV.", "The gap of these bands, 0.10 eV, is well under HSE06's, 0.30, so their edges may be other states than the real ones, or have other shapes.", "The conduction band may be cerium's 4f, which r²SCAN misplaces.", "The magnetic cell is twice as large as the crystal's primitive cell. That folds the bands, so the next band can be the same one, brought from another wavevector.", "The remaining notes are on the crystal's structure and ground state.", "The magnetic order is undecided, since the lowest states are too close to rank with confidence.", "In r²SCAN+rVV10, a gap as narrow as this crystal's is often half the real one, or less."], "on_the_method": {"known_error": "We have no test on magnets or on bands as narrow as its electrons' and holes', whose masses depend strongly on the functional, and whose real carriers often hop as small polarons."}}, "run_times": {"this_property": ["r²SCAN+rVV10 single point with band energies, 6 runs (24 atoms, 144 k-points, spin-polarised): from 98 s (bands at 32 k-points) to 4.9 min (bands at 224 k-points) on 16 vCPUs (Intel Xeon), summing to 19 min.", "BoltzTraP2, band interpolation and Boltzmann transport (24 atoms, 12 bands, 216 irreducible k-points): 3 s on 4 vCPUs (AMD EPYC).", "Together these used 5.0 vCPU-hours."]}}